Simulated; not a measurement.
{"formula": "TcAl6", "space_group": "Cmcm", "property": "surface energy and work function", "of": {"face": "(0 0 1)", "termination": "half a plane of Al, with Al at 0.90 Å beneath it as cut"}, "method": {"name": "r²SCAN on a slab", "program": "dft", "known_error": "In our r²SCAN tests, work functions were 0.2 eV too low on average and up to 0.7 (37 faces of 16 crystals), and five elements' mean surface energies within 21% of measurement; compounds' are untested."}, "notes": ["The surface stress is rough: in our test on one face of a metal, it went from 0.8 to 1.9 N/m with the mesh and the thickness.", "The cut leaves half of one plane on each side, and a face that ends in a whole plane can have very different values.", "The cut breaks 40.3 Al–Al (2.52 to 2.94 Å) and 8.1 Tc–Al (2.62 Å) bonds per nm², for the two new faces together.", "The slab is bare and stoichiometric. A learned potential (PET-OMat) chose its cut and starting positions, from which r²SCAN relaxed it, with its middle held. A reconstruction may have been missed, and no other thickness was tried."], "structure": {"cell": {"a": 7.585, "b": 6.549, "c": 8.958}, "sites": [["Tc", "4c", 0, 0.0423, 0.25], ["Al", "8e", 0.1761, 0, 0], ["Al", "8f", 0, 0.3652, 0.1002], ["Al", "8g", 0.1815, 0.7083, 0.25]], "relaxed_in": "r²SCAN", "starting_structure": "a calculated one from the Materials Project", "slab": {"atoms": 56, "thickness_A": 17.9, "surface_cell": {"a": 5.01, "b": 10.02, "gamma": 81.6}}}, "values": {"surface_energy_J_per_m2": 1.6, "work_function_eV": 3.97, "tensile_surface_stress_averaged_over_directions_N_per_m": 0.6, "outer_atoms_move_out_from_slab_middle_A": {"Al": -0.25}}, "ground_state": {"method": "r²SCAN", "program": "dft", "energy_above_hull_meV_per_atom": 14, "magnetic_order": "none"}, "notes_on_the_results": {"notes": ["Another cut of this face gives 1.53 J/m², as the mean of its two sides.", "Another cut of this face gives 1.52 J/m², as the mean of its two sides."]}, "run_times": {"this_property": ["The learned potential PET-OMat, first guess at the structure, which DFT may not use (14 atoms): 7 s on 4 vCPUs (Intel Xeon).", "The learned potential PET-OMat, screening and relaxations of candidate slabs, 3 runs (at most 112 atoms): from 60 s (1 face) to 4.3 min (12 faces) on 16 vCPUs (Intel Xeon), summing to 6.6 min.", "r²SCAN relaxation in a fixed cell, 6 runs (cell with vacuum): from 64 s (28 atoms, 64 k-points, 6 steps) to 1.9 min (42 atoms, 32 k-points, 7 steps) on 16 vCPUs, summing to 7.9 min.", "r²SCAN single point, 10 runs: from 5 s (14 atoms, 968 k-points) to 2.1 min (42 atoms, 66 k-points, cell with vacuum) on 16 vCPUs, summing to 9.0 min.", "Together these used 6.3 vCPU-hours.", "These runs were for 6 cuts of its faces together."]}}